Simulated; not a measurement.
{"formula": "C13H10ClNO", "space_group": "P2_1", "property": "Bader charges", "method": {"name": "r²SCAN+rVV10, with Bader's analysis of the density", "program": "our DFT code", "known_error": "In our tests on over 100 crystals, our DFT code's and VASP's mean charges of an element differed by 0.01 e in the median, and by about 0.3 e at most, in perchlorates, where our DFT code's match a calculation with all the electrons."}, "notes": ["Sites are numbered by element in the order of the structure's list, and are given only where an element's atoms differ by 0.05 e or more.", "A Bader charge is not an oxidation state: in a salt it's usually smaller, and in an alloy it also counts how the atoms share the space.", "Our own script averages the atoms' charges, and gives any maximum of the density on a bond between two like atoms of a non-metal or metalloid to those atoms.", "The remaining notes are on the crystal's structure and ground state.", "In a crystal of molecules, the gap in r²SCAN+rVV10 was typically 35 to 45% narrower than by G₀W₀ in our tests."], "values": {"mean_charges_e": {"C": 0.13, "H": 0.12, "O": -1.27, "N": -1.36, "Cl": -0.27}, "charges_of_unlike_sites_e": {"C1": 0.01, "C2": -0.03, "C3": 0.02, "C4": 1.52, "C5": 0.0, "C6": 0.36, "C7": 0.0, "C8": 0.0, "C9": -0.02, "C10": -0.03, "C11": -0.04, "C12": -0.03, "C13": -0.04, "H1": 0.07, "H2": 0.1, "H3": 0.07, "H4": 0.51, "H5": 0.06, "H6": 0.11, "H7": 0.05, "H8": 0.06, "H9": 0.09, "H10": 0.05}, "mean_basin_volumes_Å3": {"C": 10.9, "H": 6.3, "O": 16.9, "N": 14.1, "Cl": 31.6}}, "structure": {"cell": {"a": 4.212, "b": 11.09, "c": 11.645, "beta": 94.93}, "sites": [["C", "2a", 0.0179, 0, 0.1077], ["C", "2a", 0.0459, 0.3795, 0.8715], ["C", "2a", 0.0856, 0.5865, 0.818], ["C", "2a", 0.1768, 0.2621, 0.4671], ["C", "2a", 0.2072, 0.3447, 0.777], ["C", "2a", 0.2247, 0.1594, 0.6523], ["C", "2a", 0.2488, 0.5554, 0.7237], ["C", "2a", 0.2856, 0.2167, 0.7593], ["C", "2a", 0.3068, 0.4344, 0.7035], ["C", "2a", 0.3205, 0.0409, 0.6366], ["C", "2a", 0.4304, 0.1488, 0.8509], ["C", "2a", 0.4707, 0.9761, 0.7276], ["C", "2a", 0.4788, 0.53, 0.1646], ["H", "2a", 0.0344, 0.8112, 0.0712], ["H", "2a", 0.0006, 0.2989, 0.4014], ["H", "2a", 0.1475, 0.0262, 0.0353], ["H", "2a", 0.1963, 0.7226, 0.4454], ["H", "2a", 0.2703, -0.0008, 0.5527], ["H", "2a", 0.3358, 0.6246, 0.6686], ["H", "2a", 0.3663, 0.4795, 0.0924], ["H", "2a", 0.4423, 0.4097, 0.6319], ["H", "2a", 0.4592, 0.3837, 0.286], ["H", "2a", 0.4762, 0.1916, 0.9346], ["O", "2a", 0.4649, 0.2637, 0.4549], ["N", "2a", 0.0475, 0.219, 0.5593], ["Cl", "2a", 0.0098, 0.7381, 0.8439]], "relaxed_in": "r²SCAN+rVV10", "starting_structure": "a measured one from the Crystallography Open Database"}, "ground_state": {"method": "r²SCAN+rVV10", "program": "our DFT code", "energy_above_hull_meV_per_atom": 238, "magnetic_order": "none"}, "run_times": {"this_property": ["Our DFT code, r²SCAN+rVV10 single point with Bader charges (52 atoms, 84 k-points): 58 s on 16 vCPUs (Intel Xeon)."]}}